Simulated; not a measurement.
{"formula": "YMn2PN", "space_group": "Cmcm", "property": "electric field gradients and quadrupole couplings", "method": {"name": "r²SCAN", "program": "dft", "known_error": "In our tests on 74 crystals, none a known magnet or with a U, 83 quadrupole couplings lay typically 10% from the measured ones, but small ones can be far off, and in four salts with nearly degenerate d orbitals Fe's Mössbauer splittings were mostly 1.6 to 3 times too large."}, "notes": ["The gradients are for atoms at rest. Vzz is the tensor's principal value of largest size. A coupling is the size of eQVzz/h, for the isotope's tabulated quadrupole moment Q (Stone, IAEA, INDC(NDS)-0833, 2021).", "The gradients are those of the magnetic state, whose order, uneven filling of the orbitals or slight distortion can give a site a gradient or an asymmetry that the structure's symmetry forbids. Where it makes a site's atoms differ, the largest is given. An NQR line leaves out the hyperfine field of that order, which would split it.", "The remaining notes are on the crystal's structure and ground state.", "r²SCAN can give a metal moments that are too large, or that the real one lacks, and can choose the wrong order."], "caution": "Some of these results are doubtful; see the notes after them.", "structure": {"cell": {"a": 3.556, "b": 11.202, "c": 6.991}, "sites": [["Y", "4c", 0, 0.4617, 0.25], ["Mn", "8f", 0, 0.1651, 0.0558], ["P", "4c", 0, 0.739, 0.25], ["N", "4a", 0, 0, 0]], "relaxed_in": "r²SCAN", "starting_structure": "a calculated one, made by putting other elements into a structure from the Materials Project or the Crystallography Open Database and relaxing it with the learned potential PET-OMat"}, "values": {"sites": {"Y": {"Vzz_1e21_V_per_m2": 5.73, "asymmetry": 0.01}, "Mn": {"Vzz_1e21_V_per_m2": -4.33, "asymmetry": 0.01, "Vzz_axis": "towards a neighbouring N", "isotope": "55Mn", "quadrupole_coupling_size_MHz": 34.5, "highest_NQR_line_MHz": 10.4}, "P": {"Vzz_1e21_V_per_m2": -1.33, "asymmetry": 0.07}, "N": {"Vzz_1e21_V_per_m2": -1.14, "asymmetry": 0.27, "isotope": "14N", "quadrupole_coupling_size_MHz": 0.566, "highest_NQR_line_MHz": 0.462}}}, "ground_state": {"method": "r²SCAN", "program": "dft", "energy_above_hull_meV_per_atom": 0, "magnetic_order": "antiferromagnetic"}, "notes_on_the_results": {"notes": ["Among the atoms of Mn, Vzz lies along 2 different directions.", "By Löwdin's projections, Mn's d orbitals hold 5.73 electrons, and dxy + dx²−y² − (dxz + dyz)/2 − dz² is +0.10, with z along the axis of Vzz. These counts move charge from anions to cations, so they compare only between sites with like neighbours, and to about 0.03 electron. A positive imbalance makes Vzz more positive, but uneven p orbitals, which aren't counted, often outweigh it.", "At Y, P and N, a coarser mesh of k-points may change the gradient by up to a quarter, or by 0.04 × 10²¹ V/m² where it is small."]}, "run_times": {"this_property": ["r²SCAN single point with electric field gradients, 2 runs (20 atoms, spin-polarised): 49 s (300 k-points) and 1.8 min (720 k-points) on 16 vCPUs (AMD EPYC).", "r²SCAN single point (20 atoms, 300 k-points, spin-polarised): 69 s on 16 vCPUs (AMD EPYC).", "Together these used 60 vCPU-minutes."]}}